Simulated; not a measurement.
{"formula": "In4Te3", "space_group": "Pnnm", "property": "Raman spectrum", "method": {"name": "harmonic modes at Γ, from force constants by displacements in r²SCAN+rVV10, and Born charges and Raman tensors by perturbation theory in r²SCAN, with Placzek's formula for a powder's areas at 532 nm and 300 K, off resonance", "program": "The DFT code, with our own scripts for the modes, their symmetries and their areas", "known_error": "In our tests on 40 insulators, half of 110 measured Raman lines were met within 1.4%, and nine in ten within 7%."}, "notes": ["Strongest means of largest area. Widths aren't calculated, and a narrow line may stand taller.", "Only a few kinds of bond are examined in naming a mode's motion, so it may also stretch others.", "The values leave out spin–orbit coupling."], "caution": "Some of these results are doubtful; see the notes after them.", "values": {"lines_allowed_by_symmetry": 42, "strongest_line_cm-1": null, "strongest_line_percent_of_area": null, "strongest_line_efficiency_1e-9_per_cm_per_sr": null, "total_efficiency_1e-9_per_cm_per_sr": null, "lines": [{"frequency_cm-1": 24, "symmetry": "Ag", "area_percent_of_strongest": null, "kinetic_energy_and_motion": "In 57%, Te 43%"}, {"frequency_cm-1": 26, "symmetry": "B3g", "area_percent_of_strongest": null, "kinetic_energy_and_motion": "In 77%, Te 23%"}, {"frequency_cm-1": 29, "symmetry": "B2g", "area_percent_of_strongest": null, "kinetic_energy_and_motion": "In 83%, Te 17%"}, {"frequency_cm-1": 32, "symmetry": "Ag", "area_percent_of_strongest": null, "kinetic_energy_and_motion": "In 66%, Te 34%"}, {"frequency_cm-1": 34, "symmetry": "B1g", "area_percent_of_strongest": null, "kinetic_energy_and_motion": "In 71%, Te 29%"}, {"frequency_cm-1": 38, "symmetry": "B3g", "area_percent_of_strongest": null, "kinetic_energy_and_motion": "In 61%, Te 39%"}, {"frequency_cm-1": 39, "symmetry": "Ag", "area_percent_of_strongest": null, "kinetic_energy_and_motion": "In 69%, Te 31%"}, {"frequency_cm-1": 39, "symmetry": "B1g", "area_percent_of_strongest": null, "kinetic_energy_and_motion": "In 56%, Te 44%"}, {"frequency_cm-1": 40, "symmetry": "B2g", "area_percent_of_strongest": null, "kinetic_energy_and_motion": "In 60%, Te 40%"}, {"frequency_cm-1": 44, "symmetry": "Ag", "area_percent_of_strongest": null, "kinetic_energy_and_motion": "In 57%, Te 43%"}, {"frequency_cm-1": 45, "symmetry": "B2g", "area_percent_of_strongest": null, "kinetic_energy_and_motion": "In 58%, Te 42%"}, {"frequency_cm-1": 47, "symmetry": "B1g", "area_percent_of_strongest": null, "kinetic_energy_and_motion": "In 60%, Te 40%"}, {"frequency_cm-1": 49, "symmetry": "B3g", "area_percent_of_strongest": null, "kinetic_energy_and_motion": "In 91%"}, {"frequency_cm-1": 50, "symmetry": "B3g", "area_percent_of_strongest": null, "kinetic_energy_and_motion": "In 59%, Te 41%"}, {"frequency_cm-1": 50, "symmetry": "B2g", "area_percent_of_strongest": null, "kinetic_energy_and_motion": "In 91%"}, {"frequency_cm-1": 52, "symmetry": "B1g", "area_percent_of_strongest": null, "kinetic_energy_and_motion": "In 70%, Te 30%"}, {"frequency_cm-1": 55, "symmetry": "B1g", "area_percent_of_strongest": null, "kinetic_energy_and_motion": "Te 58%, In 42%"}, {"frequency_cm-1": 57, "symmetry": "Ag", "area_percent_of_strongest": null, "kinetic_energy_and_motion": "Te 53%, In 47%"}, {"frequency_cm-1": 73, "symmetry": "Ag", "area_percent_of_strongest": null, "kinetic_energy_and_motion": "In 55%, Te 45%"}, {"frequency_cm-1": 79, "symmetry": "B1g", "area_percent_of_strongest": null, "kinetic_energy_and_motion": "Te 51%, In 49%"}, {"frequency_cm-1": 84, "symmetry": "Ag", "area_percent_of_strongest": null, "kinetic_energy_and_motion": "Te 75%, In 25%"}, {"frequency_cm-1": 91, "symmetry": "B1g", "area_percent_of_strongest": null, "kinetic_energy_and_motion": "In 71%, Te 29%"}, {"frequency_cm-1": 96, "symmetry": "Ag", "area_percent_of_strongest": null, "kinetic_energy_and_motion": "Te 57%, In 43%; stretches In–Te"}, {"frequency_cm-1": 96, "symmetry": "B1g", "area_percent_of_strongest": null, "kinetic_energy_and_motion": "Te 54%, In 46%; stretches In–Te"}, {"frequency_cm-1": 99, "symmetry": "B2g", "area_percent_of_strongest": null, "kinetic_energy_and_motion": "Te 77%, In 23%; stretches In–Te"}, {"frequency_cm-1": 100, "symmetry": "B3g", "area_percent_of_strongest": null, "kinetic_energy_and_motion": "Te 75%, In 25%; stretches In–Te"}, {"frequency_cm-1": 101, "symmetry": "B1g", "area_percent_of_strongest": null, "kinetic_energy_and_motion": "Te 79%, In 21%; stretches In–Te"}, {"frequency_cm-1": 112, "symmetry": "Ag", "area_percent_of_strongest": null, "kinetic_energy_and_motion": "In 58%, Te 42%; stretches In–Te"}, {"frequency_cm-1": 116, "symmetry": "Ag", "area_percent_of_strongest": null, "kinetic_energy_and_motion": "Te 71%, In 29%; stretches In–Te"}, {"frequency_cm-1": 118, "symmetry": "B1g", "area_percent_of_strongest": null, "kinetic_energy_and_motion": "Te 67%, In 33%; stretches In–Te"}, {"frequency_cm-1": 127, "symmetry": "B3g", "area_percent_of_strongest": null, "kinetic_energy_and_motion": "Te 58%, In 42%; stretches In–Te"}, {"frequency_cm-1": 128, "symmetry": "B2g", "area_percent_of_strongest": null, "kinetic_energy_and_motion": "Te 58%, In 42%; stretches In–Te"}, {"frequency_cm-1": 141, "symmetry": "Ag", "area_percent_of_strongest": null, "kinetic_energy_and_motion": "In 62%, Te 38%; stretches In–Te"}, {"frequency_cm-1": 142, "symmetry": "B3g", "area_percent_of_strongest": null, "kinetic_energy_and_motion": "Te 56%, In 44%; stretches In–Te"}, {"frequency_cm-1": 142, "symmetry": "B2g", "area_percent_of_strongest": null, "kinetic_energy_and_motion": "Te 56%, In 44%; stretches In–Te"}, {"frequency_cm-1": 145, "symmetry": "B1g", "area_percent_of_strongest": null, "kinetic_energy_and_motion": "In 54%, Te 46%; stretches In–Te"}, {"frequency_cm-1": 147, "symmetry": "Ag", "area_percent_of_strongest": null, "kinetic_energy_and_motion": "In 66%, Te 34%; stretches In–Te"}, {"frequency_cm-1": 150, "symmetry": "B1g", "area_percent_of_strongest": null, "kinetic_energy_and_motion": "In 64%, Te 36%; stretches In–Te"}, {"frequency_cm-1": 158, "symmetry": "Ag", "area_percent_of_strongest": null, "kinetic_energy_and_motion": "In 68%, Te 32%; stretches In–Te"}, {"frequency_cm-1": 164, "symmetry": "B1g", "area_percent_of_strongest": null, "kinetic_energy_and_motion": "In 69%, Te 31%; stretches In–Te"}, {"frequency_cm-1": 203, "symmetry": "B1g", "area_percent_of_strongest": null, "kinetic_energy_and_motion": "In 95%"}, {"frequency_cm-1": 204, "symmetry": "Ag", "area_percent_of_strongest": null, "kinetic_energy_and_motion": "In 97%"}], "optical_modes_by_where_symmetry_allows_them": {"Raman": "14Ag + 14B1g + 7B2g + 7B3g", "infrared": "6B1u + 13B2u + 13B3u", "neither Raman nor infrared": "7Au"}, "mean_electronic_permittivity": 17.01}, "structure": {"cell": {"a": 12.838, "b": 15.713, "c": 4.454}, "sites": [["In", "4g", 0.0257, 0.1852, 0], ["In", "4g", 0.1063, 0.4292, 0], ["In", "4g", 0.1456, 0.0375, 0], ["In", "4g", 0.1554, 0.7145, 0], ["Te", "4g", 0.3525, 0.4241, 0], ["Te", "4g", 0.3598, 0.0961, 0], ["Te", "4g", 0.3628, 0.7758, 0]], "relaxed_in": "r²SCAN+rVV10", "starting_structure": "a measured one from the Crystallography Open Database"}, "ground_state": {"method": "r²SCAN+rVV10", "program": "dft", "energy_above_hull_meV_per_atom": 0, "magnetic_order": "none"}, "notes_on_the_results": {"notes": ["In r²SCAN+rVV10 the least direct gap is only 0.33 eV, under our limit of 0.7 eV, below which a response of third order depends strongly on the gap, and may not be converged. So the lines' areas are unsettled, and nothing that rests on them counts as a value.", "Its lines under 50 cm⁻¹ aren't counted among the strongest, in the shares or in the efficiencies. They lie close to the laser's own line, and their areas go nearly as the inverse square of an unsure frequency. As calculated, and in percent of the strongest line above 50 cm⁻¹, those areas are 7 at 24, under 1 at 26, 4 at 29, 4 at 32, 1 at 34, 18 at 38, 49 at 39, 2 at 39, under 1 at 40, 4 at 44, 3 at 45, under 1 at 47, under 1 at 49 and under 1 at 50 cm⁻¹.", "By the unsettled areas, the line of largest area above 50 cm⁻¹, at 84 cm⁻¹ and of symmetry Ag, has an efficiency of 148414 × 10⁻⁹ per cm and steradian, and 38% of the area of all the lines above 50 cm⁻¹. Together, they have 387111 × 10⁻⁹ per cm and steradian.", "In the vibration at 84 cm⁻¹, with the largest move of an atom taken as 0.1 Å, the first-order changes of length include +0.04 Å for In–In (2.78 to 2.81 Å long) and −0.09 to +0.07 Å for In–Te (2.83 to 3.31 Å long, and changing most at 3.31).", "For the three strongest lines above 50 cm⁻¹ by the unsettled areas, the sites with at least 15% of the kinetic energy are: Te3 (44%) and Te2 (19%) in the Ag line at 84 cm⁻¹; Te1 (46%), In2 (18%) and In3 (17%) in the Ag line at 57 cm⁻¹; In2 (46%) and Te2 (28%) in the Ag line at 73 cm⁻¹. An element's sites are numbered in the structure's order.", "With a least direct gap of only 0.33 eV in r²SCAN+rVV10, the Raman strengths are rough, and in our test a gap of 1.2 eV gave ZnO the wrong strongest line. They grow fast as a gap narrows, so any error in the gap shows in them, and a laser of 2.33 eV that is near the real gap, or above it, gives other strengths, by resonance.", "A separate calculation of its harmonic spectrum, by frozen waves, found no imaginary mode at its own wavevectors.", "The remaining notes are on the crystal's structure and ground state.", "The ground state's band edges weren't searched for again with spin–orbit coupling, so its gap with that may be too wide.", "In r²SCAN+rVV10, a gap as narrow as this crystal's is often half the real one, or less."]}, "run_times": {"this_property": ["r²SCAN+rVV10 finite-difference Γ-point phonons with their ground state (28 atoms, 60 k-points): 18 min on 16 vCPUs (Intel Xeon).", "r²SCAN DFPT permittivity and Born charges with their ground state (28 atoms, 60 k-points, further k-points of its own for the field's response): 7.4 min on 16 vCPUs (AMD EPYC).", "r²SCAN DFPT Raman tensors and χ⁽²⁾ with their ground state (28 atoms, 20 k-points, 160-point k-mesh for the density and further k-points of its own for the field's response): 2.2 h on 16 vCPUs (AMD EPYC).", "Together these used 42 vCPU-hours."]}}